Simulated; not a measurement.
{"formula": "Sc2O2Se", "space_group": "P6_3/mmc", "property": "Seebeck coefficient against doping and temperature", "of": {"carriers": "electrons"}, "method": {"name": "Boltzmann equation at a constant relaxation time, on r²SCAN's bands with spin–orbit coupling", "program": "The DFT code and BoltzTraP2 26.3.1", "known_error": "In our only tests with gaps over 1 eV in r²SCAN, on three oxides and TiCoSb, whose gaps reach 2.2 eV, it fell short of all 14 measured coefficients, typically by a third. Our checks add no k-points between the lines that a note describes, so a value can occasionally be off by several times what they show, above all where many bands cross near an edge, as in a supercell."}, "notes": ["Each mass is that of one parabolic band with as many electrons and the same conductivity or Seebeck coefficient.", "The values without an axis are for grains of all orientations side by side.", "While one sign of carrier conducts, the coefficient depends on how the relaxation time changes with energy, and not on its length. The second set of values has scattering in proportion to the density of states, which in doped crystals missed measurements by more, nearly always falling short, and sometimes had the wrong sign.", "The highest power factor is sought among the dopings of 10¹⁷ to 10²¹ per cm³ that give the coefficient the carriers' own sign, and leave the Fermi level within 0.5 eV of the gap.", "Doping only moves the Fermi level in the static crystal's bands, which is crude at 10²¹ per cm³. Phonon drag and polarons are left out, and whether the crystal can be so doped or so heated isn't calculated.", "The remaining notes are on the crystal's structure and ground state.", "The gap in r²SCAN is typically 20 to 30% too narrow, by our tests."], "structure": {"cell": {"a": 3.581, "c": 12.879}, "sites": [["Sc", "4f", "1/3", "2/3", 0.1022], ["O", "4f", "1/3", "2/3", 0.5633], ["Se", "2b", 0, 0, 0.25]], "relaxed_in": "r²SCAN", "starting_structure": "a calculated one, made by putting other elements into a structure from the Materials Project or the Crystallography Open Database and relaxing it with the learned potential PET-OMat"}, "values": {"net_doping_per_cm3": [1e+18, 1e+19, 1e+20, 1e+21], "seebeck_coefficient_microvolt_per_K": {"300 K": [-524, -328, -147, -40], "600 K": [-615, -418, -226, -77], "900 K": [-667, -471, -276, -108]}, "seebeck_coefficient_with_scattering_by_density_of_states_microvolt_per_K": {"300 K": [-477, -282, -109, -19], "600 K": [-565, -368, -179, -39], "900 K": [-613, -417, -224, -60]}, "seebeck_coefficient_by_axis_microvolt_per_K": {"a": {"300 K": [-524, -328, -148, -40], "600 K": [-616, -419, -227, -78], "900 K": [-670, -473, -279, -112]}, "c": {"300 K": [-523, -327, -146, -38], "600 K": [-612, -414, -222, -70], "900 K": [-660, -463, -268, -94]}}, "conductivity_over_relaxation_time_1e18_per_ohm_m_s": {"300 K": [0.035, 0.35, 3.5, 30], "600 K": [0.034, 0.34, 3.3, 29], "900 K": [0.032, 0.32, 3.1, 28]}, "conductivity_over_relaxation_time_by_axis_1e18_per_ohm_m_s": {"a": {"300 K": [0.04, 0.4, 4.0, 35], "600 K": [0.039, 0.39, 3.8, 34], "900 K": [0.037, 0.37, 3.6, 33]}, "c": {"300 K": [0.025, 0.25, 2.4, 20], "600 K": [0.023, 0.23, 2.3, 19], "900 K": [0.021, 0.21, 2.1, 17]}}, "undoped_seebeck_coefficient_microvolt_per_K": {"600 K": 119, "900 K": 54}, "undoped_seebeck_coefficient_with_scattering_by_density_of_states_microvolt_per_K": {"600 K": 475, "900 K": 267}, "undoped_seebeck_coefficient_by_axis_microvolt_per_K": {"a": {"600 K": 260, "900 K": 156}, "c": {"600 K": -828, "900 K": -662}}, "undoped_conductivity_over_relaxation_time_1e18_per_ohm_m_s": {"600 K": 1.2e-05, "900 K": 0.0017}, "undoped_conductivity_over_relaxation_time_by_axis_1e18_per_ohm_m_s": {"a": {"600 K": 1.6e-05, "900 K": 0.0023}, "c": {"600 K": 4.7e-06, "900 K": 0.00064}}, "undoped_carriers_of_each_sign_per_cm3": {"600 K": 160000000000000.0, "900 K": 2.5e+16}, "fermi_level_above_the_conduction_band_bottom_eV": {"300 K": [-0.09, -0.03, 0.05, 0.26], "600 K": [-0.24, -0.12, 0.01, 0.25], "900 K": [-0.41, -0.23, -0.04, 0.23]}, "conductivity_mass_in_electron_masses": {"300 K": [0.8, 0.8, 0.82, 0.94], "600 K": [0.84, 0.84, 0.85, 0.97], "900 K": [0.89, 0.89, 0.9, 1.0]}, "seebeck_mass_in_electron_masses": {"300 K": [1.3, 1.3, 1.3, 1.3], "600 K": [1.3, 1.3, 1.3, 1.3], "900 K": [1.3, 1.3, 1.3, 1.3]}, "highest_power_factor_over_relaxation_time_1e10_W_per_m_K2_s": {"300 K": 7.5, "600 K": 20, "900 K": 35}, "doping_at_that_power_factor_per_cm3": {"300 K": 1e+20, "600 K": 3e+20, "900 K": 5e+20}, "seebeck_coefficient_at_that_power_factor_microvolt_per_K": {"300 K": -132, "600 K": -139, "900 K": -147}, "gap_of_these_bands_eV": 1.35}, "ground_state": {"method": "r²SCAN", "program": "dft", "energy_above_hull_meV_per_atom": 0, "magnetic_order": "none"}, "notes_on_the_results": {"notes": ["The bands have a gap of 1.35 eV, against a gap of 1.48 eV without spin–orbit coupling.", "The sums count the calculated bands' states within 1.2 eV of the band edges, with BoltzTraP2's limit on the Fermi function's argument (fd._FD_XMAX) set to 60. For the second set, our script finds the mean squared velocity at each energy in bins of 0.005 meV, on up to eight randomly shifted k-meshes.", "BoltzTraP2 interpolated the bands from 173 k-points that symmetry leaves distinct, and misses further points near the edges by about 1 meV. The crystal's lattice planes lie up to 12.9 Å apart, so each k-point near a band edge was put on a line of 12 across the zone, at right angles to those planes. As a check, the sums were repeated with lines of half as many, and with a Fourier series that is smoother from one line to the next, each time with other random shifts. That changes the given tables of Seebeck coefficients and conductivities by 3% or less, with a coefficient's size taken as at least 86 μV/K and at most 500.", "The undoped values hang on the gap, and the coefficient above all on the assumption that electrons and holes have the same relaxation time. At 600 and 900 K they hold only for a perfect crystal, since a real one's defects can outnumber so few carriers. At 300 K so few carriers cross the gap that they aren't given."]}, "run_times": {"this_property": ["r²SCAN+SOC single point with band energies, 3 runs (10 atoms, 98 k-points): from 6 s (bands at 17 k-points) to 13 s (bands at 72 k-points) on 16 vCPUs (Intel Xeon), summing to 29 s.", "r²SCAN+SOC single point with band energies (10 atoms, 98 k-points, bands at 98 k-points): 1.8 min on 4 vCPUs (Intel Xeon).", "BoltzTraP2, band interpolation and Boltzmann transport, 3 runs (10 atoms, 10 bands): from 17 s (173 irreducible k-points) to 22 s (122 irreducible k-points) on 4 vCPUs (AMD EPYC), summing to 58 s.", "Together these used 19 vCPU-minutes."]}}